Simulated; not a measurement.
{"formula": "CoNi2Zn", "space_group": "Pmmm", "property": "relaxed structure and formation energy", "method": {"name": "r²SCAN", "program": "dft", "known_error": "On magnetic metals in our tests, it missed measured formation enthalpies by 0.08 eV per atom and volumes by 2% on average. Its competing phases and elements may have used any of our builds. Put on one zero, their energies agreed within 0.13 meV per atom in nine of ten, but about one magnetic run in fifty ended in another state."}, "notes": ["A learned potential took the relaxation's first steps, and DFT finished it. No distortion of lower symmetry was looked for, except any that an order of spins or orbitals brings, so the crystal may be unstable against one.", "The hull is built from a list of measured and predicted phases of these elements, in the same method. Most of those were relaxed by a learned potential and then loosely by DFT, which in a few left the potential's cell as it was.", "In our tests the cohesive energies of 22 transition metals missed by 0.4 eV per atom on average, and a compound carries its elements' errors in proportion.", "The states at the Fermi level are averaged over about 0.1 eV.", "The formation energy is relative to ferromagnetic fcc Co (lower in r²SCAN than its usual form), ferromagnetic fcc Ni and hcp Zn.", "r²SCAN puts the magnetic metals Cr, Fe and Co too low in energy beside many of their compounds, so one that has been made can seem unstable, most of all where that element is among its competing phases. In our tests, the formation energies of CoSb, Co₂P, Zr₂Co, HfCo₂, FeGe, FeSi and Cr₃Si lay about 0.1 to 0.2 eV per atom above measured ones, but those of Pt's alloys with Cr or Fe (CrPt₃, FePt, FePt₃ and Fe₃Pt) lay about as far below.", "r²SCAN can give a metal moments that are too large, or that the real one lacks, and can choose the wrong order."], "caution": "Some of these results are doubtful; see the notes after them.", "structure": {"cell": {"a": 2.54, "b": 3.458, "c": 5.094}, "sites": [["Co", "1a", 0, 0, 0], ["Ni", "2t", 0.5, 0.5, 0.2407], ["Zn", "1c", 0, 0, 0.5]], "relaxed_in": "r²SCAN", "before_relaxation": {"source": "a calculated one from the Alexandria database", "space_group": "Pmmm", "cell": {"a": 2.559, "b": 3.509, "c": 5.129}, "sites": [["Co", "1a", 0, 0, 0], ["Ni", "2t", 0.5, 0.5, 0.2395], ["Zn", "1c", 0, 0, 0.5]]}}, "values": {"formation_energy_eV_per_atom": -0.067, "energy_above_hull_meV_per_atom": 72, "cohesive_energy_eV_per_atom": 3.94, "band_gap_eV": 0.0, "states_at_fermi_level_per_eV_per_atom": 0.72, "unenhanced_sommerfeld_coefficient_mJ_per_K2_per_mol_of_atoms": 1.69, "density_g_per_cm3": 8.97, "volume_Å3_per_atom": 11.18, "magnetic_order": "ferromagnetic", "kind_of_order_is_decided_in_this_method": false, "net_moment_μB_per_formula_unit": 2.8, "dimensions_of_bonding": 3, "is_polar": false, "nearest_neighbours_Å": {"Ni–Ni": 2.45, "Co–Ni": 2.47, "Ni–Zn": 2.52}, "neighbours": {"Co": "8 Ni at 2.47 Å, 2 Co at 2.54 Å and 2 Zn at 2.55 Å [cuboctahedron]", "Ni": "4 Ni (1 at 2.45, 2 at 2.54 and 1 at 2.64 Å), 4 Co at 2.47 Å and 4 Zn at 2.52 Å [cuboctahedron]", "Zn": "8 Ni at 2.52 Å, 2 Zn at 2.54 Å and 2 Co at 2.55 Å [cuboctahedron]"}, "lowest_mixture_of_other_formulas": [{"formula": "CoNi", "space_group": "Pmma", "share_of_atoms": 0.5, "formation_energy_eV_per_atom": -0.024, "structure_is_from": "our own calculations"}, {"formula": "NiZn", "space_group": "P4/mmm", "share_of_atoms": 0.5, "formation_energy_eV_per_atom": -0.254, "structure_is_from": "the Materials Project"}], "energy_above_that_mixture_meV_per_atom": 72}, "notes_on_the_results": {"notes": ["Another structure of this formula, one built by analogy with a form of MnNi₂Zn, in space group Fm-3m, lies 16 meV per atom above the crystal.", "The magnetic order is undecided, since the lowest states are too close to rank with confidence."]}, "run_times": {"relaxation_and_ground_state": ["The learned potential PET-OMat, first guess at the structure, which DFT may not use (4 atoms): 11 s on 4 vCPUs (AMD EPYC).", "r²SCAN single point, 15 runs: from 4 s (4 atoms, 700 k-points, light settings) to 12 s (8 atoms, 384 k-points, spin-polarised, light settings) on 4 vCPUs (AMD EPYC), summing to 1.8 min.", "r²SCAN single point, 4 runs (spin-polarised): from 17 s (16 atoms, 180 k-points, light settings) to 32 s (8 atoms, 2,380 k-points) on 16 vCPUs (Intel Xeon), summing to 88 s.", "r²SCAN relaxation, 5 runs (spin-polarised): from 10 s (4 atoms, 864 k-points, 6 steps) to 30 s (8 atoms, 2,380 k-points, 4 steps) on 16 vCPUs, summing to 97 s.", "r²SCAN single point (4 atoms, 700 k-points, spin-polarised, light settings): 12 s on 4 vCPUs (AMD EPYC).", "r²SCAN single point with band energies (4 atoms, 4,760 k-points, bands at 695 k-points, spin-polarised): 21 s on 16 vCPUs (Intel Xeon).", "Together these used 64 vCPU-minutes."]}}